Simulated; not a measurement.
{"formula": "CaCuP4O12", "space_group": "C2/c", "property": "magnetic ground state among collinear orders", "method": {"name": "r²SCAN", "program": "dft", "known_error": "On insulators without a U in our tests, it told rightly whether a magnet has a net moment or is an antiferromagnet in 124 of 135, missed measured ordered moments by 0.4 μB on average, and gave an order to 9 of 22 that really have none. Its competing phases and elements may have used one too. Put on one zero, their energies agreed within 0.13 meV per atom in nine of ten, but about one magnetic run in fifty ended in another state."}, "notes": ["The moments are spins alone, and a site's is that within a sphere whose radius is about 0.4 of its atom's shortest bond.", "A label such as O5 counts that element's sites, in the structure's order."], "caution": "Some of these results are doubtful; see the notes after them.", "structure": {"cell": {"a": 12.23, "b": 8.672, "c": 9.71, "beta": 117.7}, "sites": [["Ca", "4e", 0, 0.5538, 0.25], ["Cu", "4c", 0.25, 0.25, 0], ["P", "8f", 0.0063, 0.2182, 0.4704], ["P", "8f", 0.1917, -0.0027, 0.6909], ["O", "8f", 0.0436, 0.3594, 0.4194], ["O", "8f", 0.0488, 0.2327, 0.9206], ["O", "8f", 0.0872, 0.1201, 0.1791], ["O", "8f", 0.1235, 0.1056, 0.5427], ["O", "8f", 0.2146, 0.4074, 0.8391], ["O", "8f", 0.2417, 0.0825, 0.8388]], "relaxed_in": "r²SCAN", "starting_structure": "a calculated one from the Materials Project"}, "values": {"magnetic_order": "antiferromagnetic", "kind_of_order_is_decided_in_this_method": true, "net_moment_μB_per_formula_unit": 0.0, "site_moments_μB": {"Cu": [0.75, -0.75], "O5": [0.05, -0.05]}, "list_of_orders": [{"order": "the ground state's order (spins opposed in all of the Cu–Cu pairs at 5.78 Å, all at 6.51 Å and none at 7.50 Å)", "energy_meV_per_magnetic_atom": -3.9}, {"order": "spins opposed in none of the Cu–Cu pairs at 5.78 Å, all at 6.51 Å and all at 7.50 Å", "energy_meV_per_magnetic_atom": -3.9}, {"order": "spins opposed in half of the Cu–Cu pairs at 5.78 Å, half at 6.51 Å and none at 7.50 Å", "energy_meV_per_magnetic_atom": -2.0}, {"order": "spins opposed in half of the Cu–Cu pairs at 5.78 Å, half at 6.51 Å and all at 7.50 Å", "energy_meV_per_magnetic_atom": -1.9}, {"order": "parallel spins", "energy_meV_per_magnetic_atom": 0}]}, "ground_state": {"method": "r²SCAN", "program": "dft", "energy_above_hull_meV_per_atom": 12}, "notes_on_the_results": {"notes": ["By their coarse meshes of k-points, the list's energies can be several meV off.", "Spins are opposed in all of the Cu–Cu pairs at 5.78 Å and in all at 6.51 Å. The spins form alternating (001) layers, 4.3 Å apart.", "This is the lowest state found from seven collinear starts. The list's distances and energies, per Cu, are from rougher runs with fewer k-points, on the structure relaxed from parallel spins. With the full k-points, and relaxed only where that promised a gain, this state lies 3.9 meV per Cu below parallel spins. Relaxing this order promised next to no gain, so its structure is the one to which the parallel start relaxed. The list leaves out further states, from 0.0 up.", "Without a U, the gap in r²SCAN of a compound with moments on an open d shell can be several times too narrow."]}}